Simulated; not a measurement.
{"formula": "BaCoAtO6", "space_group": "P312", "property": "electric field gradients and quadrupole couplings", "method": {"name": "r²SCAN+U (U = 2.3 eV on Co)", "program": "dft", "known_error": "In our tests on 74 crystals, none a known magnet or with a U, 83 quadrupole couplings lay typically 10% from the measured ones, but small ones can be far off, and in four salts with nearly degenerate d orbitals Fe's Mössbauer splittings were mostly 1.6 to 3 times too large."}, "notes": ["The gradients are for atoms at rest. Vzz is the tensor's principal value of largest size. A coupling is the size of eQVzz/h, for the isotope's tabulated quadrupole moment Q (Stone, IAEA, INDC(NDS)-0833, 2021).", "Spin–orbit coupling is left out, which can move the gradients at and beside At. In our tests it moved some heavy elements' by next to nothing, and Bi's in Bi₂Se₃ by over half.", "We haven't compared a gradient at At with measurement, so the known error doesn't cover it.", "The remaining notes are on the crystal's structure and ground state.", "Nearly all the compounds of At from which the hull is built are copies of like elements' compounds, so a missing competing phase is likelier than usual.", "Spin–orbit coupling, left out unless a result names it, is strong in At. In our r²SCAN tests it raised four astatides' formation energies by 0.2 eV per At atom, lowered KAtF₄'s by as much, and narrowed the astatides' gaps by up to 0.9 eV.", "In a compound of low-spin Fe, Co or Ni without moments, the gap in r²SCAN+U can be too wide as well as too narrow."], "caution": "Some of these results are doubtful; see the notes after them.", "structure": {"cell": {"a": 5.171, "c": 5.881}, "sites": [["Ba", "1a", 0, 0, 0], ["Co", "1d", "1/3", "2/3", 0.5], ["At", "1f", "2/3", "1/3", 0.5], ["O", "6l", 0.3707, -0.0149, 0.688]], "relaxed_in": "r²SCAN+U (U = 2.3 eV on Co)", "starting_structure": "a guess, made by putting other elements into another crystal's structure, with its cell estimated from like compounds, by learned potentials and a fit to DFT's volumes"}, "values": {"sites": {"Ba": {"Vzz_1e21_V_per_m2": -16.9, "asymmetry": 0.0, "isotope": "137Ba", "quadrupole_coupling_size_MHz": 96.2, "highest_NQR_line_MHz": 48.1}, "Co": {"Vzz_1e21_V_per_m2": 1.56, "asymmetry": 0.0, "Vzz_axis": "along c", "isotope": "59Co", "quadrupole_coupling_size_MHz": 15.9, "highest_NQR_line_MHz": 3.4}, "At": {"Vzz_1e21_V_per_m2": 10.6, "asymmetry": 0.0}, "O": {"Vzz_1e21_V_per_m2": 12.6, "asymmetry": 0.82, "isotope": "17O", "quadrupole_coupling_size_MHz": 7.82, "highest_NQR_line_MHz": 2.13}}}, "ground_state": {"method": "r²SCAN+U", "program": "dft", "energy_above_hull_meV_per_atom": 35, "magnetic_order": "none"}, "notes_on_the_results": {"notes": ["By Löwdin's projections, Co's d orbitals hold 7.23 electrons, and dxy + dx²−y² − (dxz + dyz)/2 − dz² is +0.05, with z along the axis of Vzz. These counts move charge from anions to cations, so they compare only between sites with like neighbours, and to about 0.03 electron. A positive imbalance makes Vzz more positive, but uneven p orbitals, which aren't counted, often outweigh it.", "Where the asymmetry is near 1, Vzz's sign and axis say little."]}, "run_times": {"this_property": ["r²SCAN+U single point with electric field gradients (9 atoms, 7×7×7 k-mesh): 46 s on 4 vCPUs (Intel Xeon).", "r²SCAN+U single point (9 atoms, 7×7×7 k-mesh): 51 s on 4 vCPUs (Intel Xeon).", "Together these used 6.5 vCPU-minutes."]}}